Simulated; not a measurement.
{"formula": "C9H10AgNO3", "space_group": "P2_1", "property": "band gap", "method": {"name": "HSE06, without phonons or spin–orbit coupling, but for the values that name the coupling", "program": "dft"}, "notes": ["Coordinates of k are in the reciprocal axes of the conventional cell."], "structure": {"cell": {"a": 7.269, "b": 7.122, "c": 8.883, "beta": 100.73}, "sites": [["Ag", "2a", 0.0484, 0.0006, 0.1224], ["C", "2a", 0.0482, 0.8106, 0.4047], ["C", "2a", 0.0808, 0.4837, 0.2415], ["C", "2a", 0.0921, 0.0711, 0.7686], ["C", "2a", 0.1122, 0.2359, 0.6883], ["C", "2a", 0.2219, 0.7235, 0.4176], ["C", "2a", 0.2392, 0.5596, 0.335], ["C", "2a", 0.3004, 0.3284, 0.7041], ["C", "2a", 0.3576, 0.4417, 0.8531], ["C", "2a", 0.4419, 0.0088, 0.1398], ["O", "2a", 0.3151, 0.8871, 0.0954], ["O", "2a", 0.41, 0.4791, 0.3503], ["O", "2a", 0.4108, 0.1722, 0.1786], ["N", "2a", 0.2272, 0.5984, 0.8589], ["H", "2a", 0.0367, 0.9379, 0.4696], ["H", "2a", 0.0948, 0.3544, 0.1793], ["H", "2a", 0.2146, 0.01, 0.8406], ["H", "2a", 0.2233, 0.6793, 0.7637], ["H", "2a", 0.2772, 0.6843, 0.95], ["H", "2a", 0.303, 0.4231, 0.6077], ["H", "2a", 0.3456, 0.7841, 0.4882], ["H", "2a", 0.3552, 0.3509, 0.952], ["H", "2a", 0.4077, 0.2218, 0.7016], ["H", "2a", 0.4047, 0.3649, 0.2876]], "relaxed_in": "r²SCAN+rVV10", "starting_structure": "a measured one from the Crystallography Open Database"}, "values": {"band_gap_eV": 4.39, "gap_type": "indirect", "valence_top_at": "zone-boundary point k = (0, 0, 0.5)", "conduction_bottom_at": "zone-boundary point k = (0.5, 0, 0)", "least_direct_gap_eV": 4.6, "least_direct_gap_at": "zone-boundary point k = (0.5, 0, −0.5)", "band_gap_with_spin_orbit_eV": 4.38}, "ground_state": {"method": "r²SCAN+rVV10", "program": "dft", "energy_above_hull_meV_per_atom": 184, "band_gap_eV": 3.41, "magnetic_order": "none"}, "notes_on_the_results": {"notes": ["The gap with spin–orbit coupling is HSE06's, less the 0.01 eV that the coupling takes from the gap in r²SCAN on this structure."], "on_the_method": {"known_error": "In our tests on crystals other than halides to which it gave 4 to 6 eV, HSE06 missed 14 measured band gaps by 0.4 eV on average, nearly always too narrow, and 28 edges of absorption by as much, either way."}}, "run_times": {"this_property": ["HSE06 single point with band energies (48 atoms, 18 k-points, bands at 6 k-points): 64 s on 16 vCPUs (AMD EPYC).", "r²SCAN single point, 2 runs (48 atoms): 10 s (24 k-points) and 22 s (90 k-points) on 16 vCPUs (AMD EPYC).", "r²SCAN single point with band energies, 3 runs (48 atoms, 24 k-points): from 11 s (bands at 9 k-points) to 32 s (bands at 75 k-points) on 16 vCPUs (AMD EPYC), summing to 61 s.", "r²SCAN+SOC single point with band energies (48 atoms, 24 k-points, with a search for the band edges over many further k-points): 2.4 min on 16 vCPUs (AMD EPYC).", "Together these used 79 vCPU-minutes.", "Of these, the runs added for a study of the band edges with spin–orbit coupling (methods run: r²SCAN, r²SCAN+SOC) used 62 vCPU-minutes.", "A calculation may also rest on runs that weren't added for it."]}}